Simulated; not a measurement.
{"formula": "CaCoF5", "space_group": "C2/m", "property": "refractive index and optical absorption", "method": {"name": "r²SCAN+U by independent particles, moved to HSE06's gap, without excitons, local fields, phonons or spin–orbit coupling", "program": "dft", "known_error": "We have no test on magnets, and in our tests on 54 other crystals with direct gaps over 1.2 eV, it missed the refractive index measured below the gap by 3% on average."}, "notes": ["In a magnet one shift for all transitions is crude, and those within an ion's own shell, which colour many such crystals, are missing.", "The onsets share the error of HSE06's gap. In our tests on 44 magnetic insulators of 3d metals, HSE06 missed the measured gap, mostly an edge of absorption, by 0.7 eV on average, and was usually too wide.", "The remaining notes are on the crystal's structure and ground state.", "In our tests on five chlorides and bromides, the gap in r²SCAN with a U was up to 1.5 eV too narrow. We have tested no fluoride, whose gap may be several eV too narrow.", "r²SCAN+U can choose the wrong magnetic order, or give one to a crystal that really has none."], "structure": {"cell": {"a": 10.335, "b": 3.854, "c": 6.507, "beta": 128.34}, "sites": [["Ca", "2a", 0, 0, 0], ["Co", "2d", 0, 0.5, 0.5], ["F", "2c", 0, 0, 0.5], ["F", "4i", 0.2735, 0, 0.2902], ["F", "4i", 0.4889, 0, 0.1891]], "relaxed_in": "r²SCAN+U (U = 2.3 eV on Co)", "starting_structure": "a calculated one from the Open Quantum Materials Database"}, "values": {"refractive_index_at_long_wavelengths": 1.5, "electronic_permittivity": 2.24, "refractive_index_at_589_nm": 1.52, "refractive_index_at_589_nm_by_polarisation": {"along c": 1.47, "along b": 1.51, "perpendicular to the bc plane": 1.57}, "birefringence_at_long_wavelengths": 0.092, "birefringence_at_589_nm": 0.104, "abbe_number": 34, "onset_of_direct_absorption_at_1_per_μm_eV": 4.83, "onset_above_band_gap_eV": 0.31, "onset_of_direct_absorption_at_10_per_μm_eV": 5.48, "direct_absorption_at_589_nm_per_μm": 0, "efficiency_of_an_ideal_solar_cell_0.5_μm_thick_by_direct_absorption_percent": 0.0}, "ground_state": {"method": "r²SCAN+U", "program": "dft", "energy_above_hull_meV_per_atom": 23, "magnetic_order": "antiferromagnetic"}, "notes_on_the_results": {"notes": ["Every transition is moved up by 1.65 eV, which makes the least direct gap 4.56 eV, as in HSE06. The band gap in HSE06 is 4.52 eV, and without phonons nothing is absorbed between the two.", "The transition across r²SCAN+U's least direct gap is weak: its Kane energy 2|p|²/m is 0.01 eV, as a mean over polarisations. That is summed over the 2 transitions within about 0.03 eV of the lowest. The first transition at that point whose mean Kane energy is 1 eV or more lies 2.37 eV higher.", "Some polarisation reaches 1 per μm at 4.57 eV, and at 5.20 eV all of them do, a spread of 0.63 eV. The first polarisation lies nearly perpendicular to the bc plane and the last at 22° from c, 90° apart. In between, the strongest absorption falls back to 0.84 per μm, at 4.79 eV.", "Up to 12 eV, the mean ε₂, smoothed by 0.1 eV, has peaks of 3.4 at 5.7 eV, 1.4 at 7.0 eV, 2.0 at 8.0 eV and 0.56 at 9.1 eV.", "The remaining notes are on the crystal's structure and ground state.", "The crystal's relaxation began in space group Cm with 7 atoms in the primitive cell, and ended within 0.03 Å of the higher symmetry of space group C2/m.", "The crystal lies 23 meV per atom above another structure of this formula, one from OQMD in space group C2/c."]}, "run_times": {"this_property": ["HSE06 single point with band energies (14 atoms, 45 k-points, bands at 10 k-points, spin-polarised): 37 s on 16 vCPUs (AMD EPYC).", "r²SCAN+U single point with independent-particle optics (14 atoms, 225 k-points, 126 bands, k·p interpolation between the k-points, spin-polarised): 61 s on 16 vCPUs (AMD EPYC).", "r²SCAN+U single point with independent-particle optics (14 atoms, 225 k-points, 1 k-point for the optics, 43 empty bands, spin-polarised): 56 s on 16 vCPUs (AMD EPYC).", "Together these used 41 vCPU-minutes."]}}